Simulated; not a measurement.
{"material": "amorphous Ti₆₀Zr₂₈Mg₁₂ oxide", "family": "amorphous high-κ oxides", "design": {"base": "Ti", "second": "Mg", "second_percent": 12, "third": "Zr", "third_percent": 28, "fourth": null, "fourth_percent": 0, "nitrogen": 0}, "nominal_atomic_percent": {"Mg": 4.17, "O": 65.28, "Ti": 20.83, "Zr": 9.72}, "method": "One cell of this glass, which learned potentials quenched from the melt and DFT then relaxed. One cell's values scatter about the glass's. Springs kept the hot anions from pairing. So fast a quench leaves more disorder than a real glass has, and the composition may really crystallise or unmix. VASP then calculated the cells in r²SCAN+rVV10 at one k-point, without spin. A cell counts as relaxed if no force is over 0.15 eV/Å. A learned potential proposes how the ions follow a strain or a field, and directions in which it slides are pinned. That can leave one cell's modulus a fifth too high. The moduli are Voigt's averages, an upper bound. Neighbours are counted within 1.32 times the cation's usual distance to its three nearest anions, and their means are over the cations. The mean bond length averages each kind of bond's median. The formation energy is from the elements' crystals and molecules, whose runs had their own cutoff and k-meshes, with no correction. The electrons' responses are plain r²SCAN's. The spectrum is of independent electrons on a finer mesh, with the empty bands raised by HSE06's shift. Tauc's line is fitted where α is 30,000 to 200,000 per cm, and no gap is given where it ends well below the cells' lowest transitions. The index is at 633 nm, from ε∞ in a finite field, with that spectrum's dispersion.", "check_against_measurements": {"summary": "Against measurements on dense films and bulk glasses of oxides and oxynitrides, this method's mean error, and its root-mean-square error in a change, were: density 1% low and 5% (45 cases); Young's modulus 18% low and 21% (29 cases); index 1% high and 3% (34 cases); dielectric constant κ 3% low and 37% (76 cases); Tauc gap 13% low and 23% (31 cases, and 1 with no value). Over amorphous materials of all sorts, they were 1% high and 2% for 50 bond lengths, and 1% high and 13% for 53 coordination numbers. No formation energy or thermal conductivity was compared.", "properties": {"density": {"bar": "met", "least_change_taken_as_resolved": "12%"}, "Young's modulus": {"bar": "missed, with an error in a change of 21% (23% among films), against a bar of 11% and 64% for predicting no change", "least_change_taken_as_resolved": "26%"}, "refractive index": {"bar": "missed, with an error in a change of 4.1% among films, against a bar of 3.5% and 19% for predicting no change", "least_change_taken_as_resolved": "7%"}, "dielectric constant κ": {"bar": "missed, with an error in a change of 37% (45% among films), against a bar of 15% and 90% for predicting no change", "least_change_taken_as_resolved": "57%"}, "Tauc gap": {"bar": "missed, with an error in a change of 23%, against a bar of 9% and 39% for predicting no change", "least_change_taken_as_resolved": "26%"}, "mean bond length": {"bar": "missed, with an error in a change of 2.7% among films, against a bar of 2% and 22% for predicting no change", "least_change_taken_as_resolved": "4%"}, "mean coordination number": {"bar": "missed, with an error in a change of 13% (15% among films), against a bar of 10% and 69% for predicting no change", "least_change_taken_as_resolved": "17%"}}}, "atoms_in_the_cell": {"Mg": 4, "O": 66, "Ti": 21, "Zr": 10}, "density_g_per_cm3": 4.298, "youngs_modulus_gpa": 123.076, "mean_coordination": 5.8, "mean_bond_length_angstrom": 2.008, "formation_energy_ev_per_atom": -3.382, "bulk_modulus_gpa": 108.08, "shear_modulus_gpa": 46.968, "failures": [], "structure_from_the_learned_potential": {"cubic_cell_side_angstrom": 10.597, "positions_angstrom": {"Mg": [[8.188, 8.516, 1.005], [10.097, 2.085, 7.354], [4.142, 10.115, 4.269], [4.027, 6.877, 5.52]], "O": [[4.813, 1.34, 3.17], [2.807, 2.983, 2.134], [5.466, 0.792, 5.647], [8.198, 5.171, 5.486], [10.06, 8.173, 1.395], [7.332, 9.94, 6.964], [2.402, 5.836, 4.574], [9.299, 10.071, 3.28], [9.815, 5.07, 10.496], [6.915, 7.358, 2.263], [5.737, 3.477, 4.375], [0.211, 1.644, 9.242], [0.718, 1.558, 3.549], [2.798, 2.872, 4.935], [2.258, 5.745, 1.02], [0.392, 0.344, 1.28], [1.143, 9.181, 8.177], [1.5, 2.634, 7.047], [8.059, 1.112, 4.97], [4.428, 5.339, 2.859], [9.833, 5.443, 2.438], [7.19, 1.555, 2.585], [7.657, 10.436, 0.607], [1.251, 5.368, 7.147], [10.214, 6.543, 5.064], [8.292, 1.532, 8.115], [1.462, 7.442, 2.885], [2.667, 0.136, 5.631], [5.18, 8.617, 5.757], [2.454, 1.318, 0.172], [6.708, 2.954, 6.725], [10.506, 0.77, 6.014], [4.646, 10.115, 0.101], [4.711, 4.589, 0.508], [2.131, 8.814, 0.232], [9.814, 9.915, 9.567], [8.809, 3.401, 3.4], [2.419, 7.97, 6.127], [6.71, 5.033, 8.057], [8.457, 7.891, 9.734], [5.898, 7.867, 9.244], [5.894, 6.252, 4.897], [1.454, 4.157, 9.491], [0.501, 6.957, 9.446], [0.409, 3.91, 5.021], [7.221, 5.769, 0.062], [6.699, 4.412, 2.106], [5.183, 1.969, 0.659], [4.056, 7.904, 3.69], [7.928, 8.174, 4.805], [9.505, 3.881, 7.921], [2.682, 0.586, 8.518], [7.729, 3.047, 10.057], [4.171, 4.895, 6.323], [3.678, 3.019, 9.193], [3.514, 6.317, 9.223], [2.576, 10.405, 2.752], [9.59, 8.52, 6.82], [4.488, 7.266, 1.142], [9.416, 2.316, 1.107], [5.544, 0.856, 8.495], [4.038, 9.006, 8.058], [0.485, 9.078, 4.626], [7.001, 7.324, 7.116], [5.933, 9.638, 3.276], [9.171, 6.398, 7.923]], "Ti": [[6.345, 1.735, 4.327], [5.936, 5.902, 1.351], [1.205, 7.376, 4.842], [6.608, 1.083, 7.093], [5.894, 4.666, 5.866], [9.648, 4.77, 4.271], [9.95, 8.221, 8.626], [4.277, 1.245, 9.824], [6.281, 7.917, 3.939], [3.196, 4.862, 10.126], [3.314, 6.694, 2.555], [7.262, 6.677, 8.978], [1.922, 2.469, 8.811], [0.119, 5.271, 8.529], [1.985, 1.362, 2.034], [5.925, 8.79, 7.364], [2.559, 9.561, 7.131], [7.741, 3.543, 8.285], [2.192, 4.407, 5.753], [1.553, 1.576, 5.293], [8.578, 6.868, 6.121]], "Zr": [[0.345, 6.406, 0.959], [9.133, 9.942, 5.391], [8.852, 1.13, 10.083], [0.61, 9.353, 2.599], [5.895, 0.227, 1.617], [9.244, 1.48, 2.956], [8.532, 4.17, 1.2], [3.888, 8.186, 10.03], [1.23, 10.381, 9.926], [4.733, 3.332, 2.332]]}}, "structure_relaxed_by_dft": {"cubic_cell_side_angstrom": 10.586, "positions_angstrom": {"Mg": [[8.202, 8.527, 1.013], [10.08, 2.084, 7.348], [4.181, 10.178, 4.316], [4.031, 6.879, 5.529]], "O": [[4.818, 1.346, 3.166], [2.816, 2.985, 2.12], [5.466, 0.811, 5.625], [8.188, 5.146, 5.477], [10.066, 8.177, 1.391], [7.332, 9.95, 6.906], [2.415, 5.838, 4.562], [9.286, 10.062, 3.266], [9.838, 5.053, 10.473], [6.908, 7.367, 2.255], [5.757, 3.491, 4.383], [0.198, 1.64, 9.228], [0.725, 1.544, 3.541], [2.795, 2.855, 4.946], [2.275, 5.729, 1.025], [0.396, 0.357, 1.277], [1.125, 9.155, 8.175], [1.485, 2.624, 7.042], [8.065, 1.142, 4.954], [4.442, 5.309, 2.866], [9.805, 5.469, 2.423], [7.171, 1.58, 2.568], [7.64, 10.433, 0.616], [1.238, 5.346, 7.122], [10.175, 6.542, 5.058], [8.274, 1.538, 8.09], [1.484, 7.439, 2.894], [2.663, 0.126, 5.628], [5.141, 8.646, 5.796], [2.451, 1.309, 0.148], [6.663, 2.962, 6.752], [10.493, 0.764, 6.01], [4.617, 10.081, 0.117], [4.725, 4.565, 0.509], [2.1, 8.799, 0.275], [9.792, 9.904, 9.562], [8.821, 3.4, 3.361], [2.417, 7.953, 6.114], [6.704, 5.063, 7.995], [8.442, 7.888, 9.737], [5.878, 7.893, 9.264], [5.904, 6.269, 4.95], [1.471, 4.15, 9.466], [0.504, 6.946, 9.43], [0.412, 3.912, 4.991], [7.212, 5.756, 0.043], [6.709, 4.418, 2.107], [5.175, 1.936, 0.639], [4.127, 7.857, 3.689], [7.913, 8.157, 4.796], [9.484, 3.877, 7.906], [2.673, 0.569, 8.499], [7.702, 3.052, 10.037], [4.148, 4.89, 6.313], [3.686, 2.982, 9.187], [3.519, 6.281, 9.208], [2.596, 10.408, 2.755], [9.566, 8.513, 6.809], [4.486, 7.236, 1.149], [9.405, 2.31, 1.076], [5.523, 0.713, 8.456], [3.987, 8.957, 8.079], [0.481, 9.061, 4.621], [6.999, 7.391, 7.142], [5.942, 9.649, 3.31], [9.161, 6.395, 7.918]], "Ti": [[6.368, 1.755, 4.319], [5.94, 5.899, 1.34], [1.186, 7.365, 4.845], [6.603, 1.082, 7.085], [5.89, 4.668, 5.887], [9.635, 4.768, 4.254], [9.94, 8.209, 8.611], [4.266, 1.201, 9.798], [6.255, 7.911, 3.92], [3.208, 4.828, 10.113], [3.313, 6.655, 2.586], [7.247, 6.708, 8.964], [1.916, 2.455, 8.807], [0.104, 5.26, 8.521], [2.001, 1.369, 2.028], [5.889, 8.842, 7.395], [2.543, 9.538, 7.128], [7.715, 3.563, 8.277], [2.204, 4.405, 5.747], [1.542, 1.557, 5.29], [8.536, 6.854, 6.108]], "Zr": [[0.363, 6.409, 0.957], [9.107, 9.924, 5.372], [8.834, 1.125, 10.059], [0.63, 9.349, 2.592], [5.875, 0.215, 1.623], [9.244, 1.475, 2.92], [8.534, 4.172, 1.192], [3.861, 8.157, 10.046], [1.213, 10.361, 9.914], [4.761, 3.32, 2.318]]}}, "run_times": ["melt and quench on the learned potential PET-MAD-S 1.6, 6 runs (100 to 101 atoms): 7,414 to 9,307 s each on 4 vCPUs (AMD EPYC).", "r²SCAN+rVV10 relaxation in VASP, 6 runs (100 to 101 atoms): 390 to 3,364 s each on 16 vCPUs (AMD EPYC, Intel Xeon).", "r²SCAN response to a field in VASP, 4 runs (100 to 101 atoms): 2,305 to 2,585 s each on 16 vCPUs (AMD EPYC).", "r²SCAN+rVV10 force constants in VASP, 4 runs (100 to 101 atoms): 858 to 982 s each on 16 vCPUs (AMD EPYC).", "r²SCAN+rVV10 elastic constants in VASP, 6 runs (100 to 101 atoms): 927 to 2,289 s each on 16 vCPUs (AMD EPYC, Intel Xeon).", "HSE06 levels in VASP, 4 runs (100 to 101 atoms): 302 to 432 s each on 16 vCPUs (AMD EPYC).", "r²SCAN optical spectrum in VASP, 4 runs (100 to 101 atoms): 631 to 1,123 s each on 16 vCPUs (AMD EPYC, Intel Xeon)."]}